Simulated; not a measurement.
{"formula": "ZrSiO4", "space_group": "I4_1/amd", "property": "a dopant's or impurity's charge states, levels and formation energy", "of": {"defect": "La on Si's site"}, "series": ["Guests on Si's site in ZrSiO4 (I4_1/amd)", "La on Si's site in different crystals"], "results": {"r²SCAN": {"method": {"name": "r²SCAN supercell at one k-point, searched from several starting structures in PBEsol, corrected for its size, and set against HSE06's band edges, with the energies of the states that are stable or nearly so from a larger supercell of 252 atoms", "program": "VASP 6.6.1 for the supercells and the alignment of the band edges, and our DFT code for the host's permittivities, gap in HSE06 and competing phases, with our own scripts for the search, the relaxations and the size correction", "known_error": "As it's run here, 23 levels of single acceptors were 0.20 eV from measured ones on average, or 48% of their mean depth, and mostly too deep. It gave no value for 1 more, which may be the harder ones. The tests of the method as it's run here weren't blind: the calculation, and our rules for which values count, were refined after results on those cases had been seen, though nothing was fitted to them. With earlier builds and no larger supercell, a blind test missed our pass mark on 15 acceptors, whose depths were 0.20 eV from measured ones on average (75% of the mean depth), and mostly too large. Localised holes have come out as much as 0.8 eV too deep, which for Zn in Ga₂O₃ was 108% of the measured depth. Formation energies were checked only for 8 interstitial 3d metals in Si, and were 0.43 eV (16%) from measured ones on average, and mostly too low.", "formation_energies": "They are VASP's, all raised by 0.05 eV, which is our DFT code's difference from it on single points at a charge of −1, each with its own elements. That is because VASP's PAW files here are lighter."}, "values": {"host_band_gap_in_HSE06_eV": 6.45, "stable_charges": [3, 1, 0, -1], "further_charges_may_be_stable": true, "transition_levels": [{"charges": "+3/+1", "above_valence_band_eV": 0.8, "below_conduction_band_eV": 5.64}, {"charges": "+1/0", "above_valence_band_eV": null, "below_conduction_band_eV": null}, {"charges": "0/-1", "rests_on": "the carrier's orbital in the distorted cell without it, which avoids self-interaction", "above_valence_band_eV": 2.18, "below_conduction_band_eV": 4.27, "kind": "hole localised at the defect"}], "formation_energy_with_fermi_level_at_valence_band_top_eV": {"+3": 3.21, "+2": 4.1, "+1": 4.82, "0": 6.55, "-1": 8.73}, "formation_energy_with_fermi_level_in_mid_gap_eV": 5.5, "growth_for_these_energies": {"favours_the_defect": "most", "chemical_potentials_from_elements_at_0_K_eV": {"La": -8.22, "Si": -7.11}, "in_equilibrium_with": ["O₂ gas at 1000 K and 1 bar", "solid La₂Si₂O₇ from the Materials Project", "solid ZrO₂ from the Materials Project"]}, "unpaired_electrons": {"+3": 2, "+1": 0, "0": 1, "-1": 0}, "capture_of_a_carrier": {"charge_before": 0, "captures": "electron", "zero_phonon_line_eV": 4.27, "relaxation_energy_eV": 1.0, "mean_phonon_energy_meV": 66, "huang_rhys_factor": 15.3, "classical_barrier_to_nonradiative_capture_eV": 2.65, "emission_peak_if_radiative_eV": 3.26, "emission_width_at_300_K_eV": 0.65}}, "bader_charges": {"method": "Bader's partition of r²SCAN's density in our DFT code, on VASP's structures and spins, in units of e. They are usually much smaller than formal charges.", "by_the_cell's_charge": {"+3": {"guest": 2.09, "atom_that_it_replaces": 3.32, "nearest_neighbours": [{"element": "O", "count": 5, "mean_charge": -1.09, "in_the_perfect_crystal": -1.52}]}, "+1": {"guest": 2.09, "atom_that_it_replaces": 3.32, "nearest_neighbours": [{"element": "O", "count": 4, "mean_charge": -1.13, "in_the_perfect_crystal": -1.52}]}, "−1": {"guest": 2.06, "atom_that_it_replaces": 3.32, "nearest_neighbours": [{"element": "O", "count": 4, "mean_charge": -1.26, "in_the_perfect_crystal": -1.52}]}}}, "second_code": {"method": "Our DFT code repeated the stable states in r²SCAN as single points on VASP's structures and spins, with its own PAW files and its own energies of the elements. It then searched each for a lower electronic state, with the spin free and the atoms held. The structures, the band edges, any change in a larger supercell and any hydrogen-like estimate are taken from the first calculation, so those aren't checked. For a localised carrier only the closed shell at its structure was repeated, since its energy is taken from that.", "levels_above_valence_band": {"(+3/+1)": {"VASP_eV": 0.8, "dft_eV": 0.82, "difference_as_percent_of_the_gap": 0.2}, "(0/−1)": {"VASP_eV": 2.18, "dft_eV": 2.17, "difference_as_percent_of_the_gap": -0.3}}, "formation_energy_from_the_elements_in_mid_gap": {"VASP_eV": 4.34, "dft_eV": 4.39, "difference_as_percent": 1.1}, "search_by_charge": {"+3": "It found no state more than 0.05 eV lower.", "+1": "It found no state more than 0.05 eV lower.", "−1": "It found no state more than 0.05 eV lower."}}}, "HSE06": {"method": {"name": "HSE06 supercell at one k-point, with the atoms relaxed from where r²SCAN left them after a search in PBEsol, and also from where the other hybrid did, and corrected for its size, with r²SCAN's changes of energy in a larger supercell of 252 atoms", "program": "Our DFT code, after the semilocal runs in VASP 6.6.1, with our own scripts for the search, the relaxations and the size correction", "known_error": "As it's run here, 22 levels of single acceptors were 0.12 eV from measured ones on average, or 29% of their mean depth. It gave no value for 2 more, which may be the harder ones. The tests of the method as it's run here weren't blind: the calculation, and our rules for which values count, were refined after results on those cases had been seen, though nothing was fitted to them. It usually binds a localised hole less deeply than the study in r²SCAN does."}, "values": {"host_band_gap_eV": 6.46, "stable_charges": [3, 2, 1, -1], "further_charges_may_be_stable": true, "transition_levels": [{"charges": "+3/+2", "above_valence_band_eV": 0.63, "below_conduction_band_eV": 5.83}, {"charges": "+2/+1", "above_valence_band_eV": 0.68, "below_conduction_band_eV": 5.78}, {"charges": "+1/-1", "above_valence_band_eV": 2.07, "below_conduction_band_eV": 4.39}]}}, "DD-RSH-CAM": {"method": {"name": "DD-RSH-CAM supercell at one k-point, with the atoms relaxed from where r²SCAN left them after a search in PBEsol, and also from where the other hybrid did, and corrected for its size, with r²SCAN's changes of energy in a larger supercell of 252 atoms", "program": "Our DFT code, after the semilocal runs in VASP 6.6.1, with our own scripts for the search, the relaxations and the size correction", "known_error": "As it's run here, 20 levels of single acceptors were 0.53 eV from measured ones on average, or 122% of their mean depth, and mostly too deep. We count that as a miss. It gave no value for 4 more, which may be the harder ones. The tests of the method as it's run here weren't blind: the calculation, and our rules for which values count, were refined after results on those cases had been seen, though nothing was fitted to them. Localised holes have come out over 1 eV too deep, which for Li in MgO is over 150% of the measured depth."}, "values": {"host_band_gap_eV": 8.0, "stable_charges": [3, 2, 1, 0, -1], "transition_levels": [{"charges": "+3/+2", "above_valence_band_eV": 1.34, "below_conduction_band_eV": 6.65}, {"charges": "+2/+1", "above_valence_band_eV": 1.89, "below_conduction_band_eV": 6.11}, {"charges": "+1/0", "above_valence_band_eV": 3.09, "below_conduction_band_eV": 4.91}, {"charges": "0/-1", "above_valence_band_eV": 3.16, "below_conduction_band_eV": 4.84}], "capture_of_a_carrier": {"charge_before": 0, "captures": "electron", "zero_phonon_line_eV": 4.84, "relaxation_energy_eV": 1.7, "mean_phonon_energy_meV": 92, "huang_rhys_factor": null, "classical_barrier_to_nonradiative_capture_eV": 1.46, "emission_peak_if_radiative_eV": 3.14, "emission_width_at_300_K_eV": 0.96}, "further_charges_may_be_stable": true}}}, "agreement": "The functionals r²SCAN, HSE06 and DD-RSH-CAM agree that this defect can turn positive (a donor level) or negative (an acceptor level), but not on its charges: in r²SCAN it is stable at a charge of +3, +1, 0 and −1; in HSE06 at +3, +2, +1 and −1; in DD-RSH-CAM at +3, +2, +1, 0 and −1. A level counts here however deep it is, and needn't dope the crystal. Further charges may be stable in each. Of the levels that can be compared, (+2/+1) differs most: HSE06 and DD-RSH-CAM put it 11% and 24% of the way up their gaps, and differ by 13% of the gap. Levels that aren't settled in r²SCAN are left out of this comparison, and may differ more. These results aren't independent: the hybrids start from r²SCAN's structures and spins, or from each other's, and try no other charge, and r²SCAN takes HSE06's band edges.", "formation_energy_from_the_elements_in_mid_gap": {"about": "The guest comes from its element at 0 K, and any atom that it replaces returns to its own, so no compound limits their chemical potentials. The Fermi level is in the middle of HSE06's gap, and each method has its own lowest charge there. The elements have r²SCAN's structures and magnetic orders in each method, but for weak moments and moves worth under 0.05 eV, and any change that r²SCAN found in a larger supercell is added in each. Unless it's noted otherwise, the r²SCAN and rev-vdW-DF2 values are VASP's, shifted by our DFT code's difference from it on single points in r²SCAN. The HSE06 value comes from the same code and supercells as its levels, with no dispersion forces. The rev-vdW-DF2 value comes from single points in VASP on r²SCAN's structures and spins, at each charge within 0.5 eV of the lowest in r²SCAN. HSE06's and rev-vdW-DF2's formation energies haven't been checked against measurements. HSE06's value rests on elemental La, and a hybrid is poorly suited to a metal with partly filled d bands.", "r²SCAN": {"program": "VASP, shifted towards our DFT code", "charge": -1, "energy_eV": 4.39}, "HSE06": {"program": "our DFT code", "charge": -1, "energy_eV": 4.4, "by_charge_with_fermi_level_at_valence_band_top_eV": {"+3": 2.18, "+2": 2.81, "+1": 3.49, "−1": 7.63}}, "rev-vdW-DF2": {"program": "VASP, shifted towards our DFT code", "charge": -1, "energy_eV": 4.16}, "agreement": {"on_the_sign": "they agree", "spread_eV": 0.24, "spread_as_percent_of_the_mean_size": 6}}, "explaining_quantities": {"about": "These are for the first supercell, and the charges that came out stable, except those whose energy is only an estimate. Each functional relaxes from the last one's structure, and stops once it's predicted to gain under 8 meV more (16 in r²SCAN, after its first step), so distances may be a few hundredths of an Å off its own minimum, or still the last one's. One k-point can split bonds that should be equal, by as much as 6% for a soft centre in a narrow gap, and so a splitting of that size doesn't show a real distortion. A guest's move off its site may be false too. Orbitals are Kohn–Sham ones at the supercell's one k-point, which misses the band edges, and count from that functional's own valence-band top with no correction for the cell's charge, so they aren't transition levels. The nearest atoms needn't all be bonded.", "host_band_edges_on_r²SCAN's_structure_with_the_mean_potentials_aligned": {"r²SCAN": {"valence_band_top_eV": 0.0, "conduction_band_bottom_eV": 5.23}, "HSE06": {"valence_band_top_eV": -0.82, "conduction_band_bottom_eV": 5.63}}, "host_static_permittivity_in_r²SCAN_principal_values": [11.9, 12.6, 12.6], "r²SCAN": {"moments_and_shares": "within VASP's atomic spheres", "nearest_atoms_of_the_replaced_atom_Å": {"O": [1.62, 1.62, 1.62, 1.62]}, "by_charge": {"+3": {"nearest_atoms_Å": {"O": [2.06, 2.07, 2.48, 2.48, 2.5, 2.53]}, "guest_off_its_site_Å": 1.23, "largest_move_of_a_host_atom_Å": 1.11, "the_cell's_moment_μB": 2, "moment_on_the_guest_μB": 0.12, "highest_filled_orbital": {"eV": 0.11, "percent_on_the_guest": 3}, "lowest_empty_orbital": {"eV": 0.92, "percent_on_the_guest": 21}}, "+1": {"nearest_atoms_Å": {"O": [2.12, 2.16, 2.25, 2.4]}, "guest_off_its_site_Å": 0.75, "largest_move_of_a_host_atom_Å": 1.34, "the_cell's_moment_μB": 0, "highest_filled_orbital": {"eV": 0.1, "percent_on_the_guest": 8}, "lowest_empty_orbital": {"eV": 3.55, "percent_on_the_guest": 12}}, "0": {"nearest_atoms_Å": {"O": [2.03, 2.04, 2.27, 2.27]}, "guest_off_its_site_Å": 0.79, "largest_move_of_a_host_atom_Å": 0.7, "percent_of_the_trapped_carrier_on_the_guest": 26}, "-1": {"nearest_atoms_Å": {"O": [2.13, 2.13, 2.28, 2.3]}, "guest_off_its_site_Å": 0.84, "largest_move_of_a_host_atom_Å": 0.8, "the_cell's_moment_μB": 0, "highest_filled_orbital": {"eV": 1.05, "percent_on_the_guest": 17}, "lowest_empty_orbital": {"eV": 5.17, "percent_on_the_guest": 2}}}}, "HSE06": {"moments_and_shares": "Hirshfeld's and Voronoi's, in our DFT code", "nearest_atoms_of_the_replaced_atom_Å": {"O": [1.62, 1.62, 1.62, 1.62]}, "by_charge": {"+3": {"nearest_atoms_Å": {"O": [2.05, 2.06, 2.46, 2.47, 2.47, 2.52]}, "guest_off_its_site_Å": 1.22, "largest_move_of_a_host_atom_Å": 1.18, "the_cell's_moment_μB": 2, "moment_on_the_guest_μB": 0.14, "highest_filled_orbital": {"eV": 0.22, "percent_on_the_guest": 3}, "lowest_empty_orbital": {"eV": 2.03, "percent_on_the_guest": 16}}, "+2": {"nearest_atoms_Å": {"O": [2.15, 2.2, 2.23, 2.49]}, "guest_off_its_site_Å": 0.72, "largest_move_of_a_host_atom_Å": 1.34, "the_cell's_moment_μB": 1, "moment_on_the_guest_μB": 0.05, "highest_filled_orbital": {"eV": 0.09, "percent_on_the_guest": 0}, "lowest_empty_orbital": {"eV": 2.45, "percent_on_the_guest": 6}}, "+1": {"nearest_atoms_Å": {"O": [2.12, 2.14, 2.23, 2.43]}, "guest_off_its_site_Å": 0.73, "largest_move_of_a_host_atom_Å": 1.38, "the_cell's_moment_μB": 0, "highest_filled_orbital": {"eV": 0.16, "percent_on_the_guest": 6}, "lowest_empty_orbital": {"eV": 5.22, "percent_on_the_guest": 10}}, "-1": {"nearest_atoms_Å": {"O": [2.13, 2.13, 2.27, 2.29]}, "guest_off_its_site_Å": 0.8, "largest_move_of_a_host_atom_Å": 0.79, "the_cell's_moment_μB": 0, "highest_filled_orbital": {"eV": 1.09, "percent_on_the_guest": 12}, "lowest_empty_orbital": {"eV": 6.4, "percent_on_the_guest": 2}}}}, "DD-RSH-CAM": {"moments_and_shares": "Hirshfeld's and Voronoi's, in our DFT code", "nearest_atoms_of_the_replaced_atom_Å": {"O": [1.62, 1.62, 1.62, 1.62]}, "by_charge": {"+3": {"nearest_atoms_Å": {"O": [2.05, 2.11, 2.42, 2.44, 2.47, 2.54]}, "guest_off_its_site_Å": 1.26, "largest_move_of_a_host_atom_Å": 1.29, "the_cell's_moment_μB": 2, "moment_on_the_guest_μB": 0.1, "highest_filled_orbital": {"eV": 0.23, "percent_on_the_guest": 2}, "lowest_empty_orbital": {"eV": 4.25, "percent_on_the_guest": 14}}, "+2": {"nearest_atoms_Å": {"O": [2.09, 2.24, 2.39, 2.49, 2.6]}, "guest_off_its_site_Å": 0.93, "largest_move_of_a_host_atom_Å": 1.44, "the_cell's_moment_μB": 1, "moment_on_the_guest_μB": 0.01, "highest_filled_orbital": {"eV": 0.13, "percent_on_the_guest": 2}, "lowest_empty_orbital": {"eV": 4.65, "percent_on_the_guest": 2}}, "+1": {"nearest_atoms_Å": {"O": [2.13, 2.15, 2.24, 2.47]}, "guest_off_its_site_Å": 0.7, "largest_move_of_a_host_atom_Å": 1.4, "the_cell's_moment_μB": 0, "highest_filled_orbital": {"eV": 0.09, "percent_on_the_guest": 2}, "lowest_empty_orbital": {"eV": 6.77, "percent_on_the_guest": 11}}, "0": {"nearest_atoms_Å": {"O": [2.12, 2.16, 2.22, 2.24]}, "guest_off_its_site_Å": 0.65, "largest_move_of_a_host_atom_Å": 1.02, "the_cell's_moment_μB": 1, "moment_on_the_guest_μB": 0.04, "highest_filled_orbital": {"eV": 0.47, "percent_on_the_guest": 8}, "lowest_empty_orbital": {"eV": 5.43, "percent_on_the_guest": 6}}, "-1": {"nearest_atoms_Å": {"O": [2.13, 2.14, 2.25, 2.27]}, "guest_off_its_site_Å": 0.73, "largest_move_of_a_host_atom_Å": 0.78, "the_cell's_moment_μB": 0, "highest_filled_orbital": {"eV": 1.1, "percent_on_the_guest": 11}, "lowest_empty_orbital": {"eV": 7.94, "percent_on_the_guest": 1}}}}}, "structure": {"host": {"relaxed_in": "r²SCAN", "relaxed_by": "our DFT code", "origin_choice": 2, "cell": {"a": 6.623, "c": 5.988}, "sites": [["Zr", "4a", 0, 0.75, 0.125], ["Si", "4b", 0, 0.25, 0.375], ["O", "16h", 0, 0.066, 0.1958]], "starting_structure": "a measured one from the Crystallography Open Database"}, "defect_in_r²SCAN": {"supercell_vectors_Å": [[6.623, -6.623, 5.988], [6.623, 6.623, 5.988], [-6.623, -6.623, 5.988]], "the_16_nearest_atoms_from_the_guest_by_charge_Å": {"+3": [["O", 0.57, -1.39, 1.41], ["O", -1.35, 0.53, -1.47], ["O", 0.33, 2.44, 0.35], ["O", 2.43, 0.31, -0.39], ["O", -1.64, -1.86, -0.34], ["O", -2.04, -1.25, 0.79], ["O", 1.01, -0.89, -2.25], ["O", -0.84, 1.06, 2.27], ["Si", -0.9, 2.48, 1.45], ["Si", 2.47, -0.93, -1.49], ["Zr", 2.66, -0.95, 1.62], ["Zr", -0.94, 2.64, -1.67], ["O", 2.42, 1.19, 1.89], ["O", -2.1, 2.52, 0.36], ["O", 1.2, 2.4, -1.93], ["Zr", -0.74, -0.95, 3.09]], "+1": [["O", -0.95, 1.19, -1.48], ["O", -0.79, -1.41, -1.43], ["O", -1.89, -0.16, 1.2], ["O", 1.03, -0.1, 2.16], ["O", 2.57, 1.04, -0.54], ["O", 2.53, -1.32, -0.54], ["O", 0.48, 2.91, 0.3], ["O", 1.35, -0.1, -2.65], ["Si", 2.63, -0.14, -1.68], ["O", -0.79, 1.93, 2.47], ["Zr", -0.98, -0.16, 3.08], ["Zr", -0.8, -0.13, -3.16], ["Zr", 3.0, -0.15, 1.27], ["O", 0.5, -3.27, 0.32], ["O", -0.75, -2.22, 2.49], ["Si", -0.75, 3.13, 1.36]], "0": [["O", 1.07, 0.88, -1.49], ["O", -0.88, -1.06, 1.5], ["O", 0.59, -1.76, -1.3], ["O", 1.76, -0.58, 1.3], ["O", -0.61, 2.63, 0.36], ["O", -2.63, 0.62, -0.36], ["O", -1.48, -0.48, -2.49], ["O", 0.49, 1.49, 2.5], ["Si", -2.76, -0.58, -1.48], ["Si", 0.58, 2.76, 1.49], ["Zr", 0.64, -0.6, -3.09], ["Zr", 0.6, -0.63, 3.09], ["O", -2.77, -1.79, -0.42], ["O", 1.8, 2.78, 0.43], ["Zr", -2.92, -0.6, 1.63], ["Zr", 0.61, 2.92, -1.63]], "-1": [["O", -0.85, -1.12, 1.6], ["O", 1.17, 0.89, -1.54], ["O", 0.64, -1.77, -1.28], ["O", 1.81, -0.57, 1.31], ["O", -2.59, 0.6, -0.34], ["O", -0.54, 2.61, 0.37], ["O", -1.43, -0.48, -2.47], ["O", 0.54, 1.49, 2.52], ["Si", -2.71, -0.59, -1.46], ["Zr", 0.72, -0.54, -3.06], ["Si", 0.64, 2.75, 1.49], ["Zr", 0.59, -0.66, 3.09], ["O", -2.7, -1.82, -0.42], ["Zr", -2.79, -0.64, 1.71], ["Zr", 0.7, 2.83, -1.67], ["O", 1.88, 2.77, 0.46]]}}}, "notes": {"on all the methods": ["Charges from +3 to −1 were calculated, in a supercell of 96 atoms whose images lie 11.1 Å apart. There, at one mean-value k-point, away from Γ, VASP relaxed 80 defect structures with PBEsol, and then, with r²SCAN, the best at each charge that the defect held. A relaxation stops, often at its first step in the second functional, once it is predicted to gain under 4 meV more in the first or 8 meV in the second (16 after its first step), and that gain is counted. One that runs out of steps may have up to 50 meV left. The size correction (after Kumagai and Oba) uses a static permittivity of 11.9 to 12.6 by axis. Of the structures in PBEsol, 52 began from random distortions, at charges of +3, +2, +1, 0 and −1. Where PBEsol left other forms near the best there, the lowest few were relaxed in r²SCAN too. Last, three in PBEsol began from the best structure of a nearby charge. That stage, with its finds carried to nearby charges, lowered the first supercell's own state by 0.30 eV at +2.", "This La has no valence electron left to give once the defect's charge is −1, so at +1 the further holes are on the host's atoms.", "Only the nearest neighbours are listed, so longer bonds may be left out.", "Every value leaves out spin–orbit coupling, which in r²SCAN hardly changes the host's gap.", "The host was relaxed with its symmetry kept. On a coarser k-mesh that both codes took, VASP's gap with the supercell's PAW files differs from our DFT code's in HSE06 by +0.007 eV (+0.1%), and in DD-RSH-CAM by +0.024 eV (+0.3%).", "DD-RSH-CAM's share of exact exchange comes from the electronic permittivity in r²SCAN, and wasn't made self-consistent. Fitted to the screening in the random-phase approximation on r²SCAN's bands, its inverse range is 1.47 Å⁻¹.", "The search can still miss a lower structure. In 91 settled defects of a random sample, twelve further random starting structures at each charge that they held lowered the least energy at some Fermi level by over 0.1 eV in 11, in r²SCAN's first supercell. The median of those falls was 0.4 eV (17% of the gap), and the largest 1.9 eV. Counting unstable charges too, 27 of 424 states fell by over 0.1 eV. This record's values include no such further random structures.", "At a charge of +2, the stage with random starts replaced the search's earlier state, for a gain of under 0.5 eV. That earlier state didn't go on to any larger supercell or hybrid, where it could be the lower. ", "To scale any error here, 0.1 eV is 1.6% of this crystal's gap in HSE06. The tests and other runs of ours that the methods' notes cite mostly used earlier builds of the programs."], "on r²SCAN": ["Aligned by the mean electrostatic potential, HSE06's valence-band top lies 0.82 eV below r²SCAN's, and its conduction-band bottom 0.40 eV above r²SCAN's, whose gap is 5.23 eV with the supercell's settings. Unless it is said below, a deep level stays put while those edges move, so its depth changes by that edge's shift.", "With r²SCAN, VASP also relaxed the states that are stable or nearly so in a larger supercell, of 252 atoms whose images lie 14.5 Å apart, and corrected them likewise. That changed their energies by −0.11 eV at +3, +0.10 eV at +2, +0.13 eV at +1, −0.02 eV at 0, −0.03 eV at 0 with the hole trapped and −0.07 eV at −1. The results include those changes, while the structures and the relaxation that follows a capture are the first cell's. Any other charge takes the change of the nearest one that was repeated without a trapped carrier. Counting from the valence-band top, the first cell alone gave (+3/+2) at 0.68 eV; (+2/+1) at 0.69 eV; (+1/0) unsettled at 1.88 eV; (0/−1) at 2.22 eV. A still larger cell might move (+3/+1) by up to as much again, either way.", "The level (+3/+1) takes more than one electron at once, but there the charge +2 lies 0.08 eV higher, so near that a negative U isn't shown. The level (+1/0) isn't settled, since if the localised hole comes out too deep, it comes out too near the valence band. The crossing (+1/−1) doesn't depend on that, and lies 1.95 eV above the valence-band top. At the level (0/−1) the hole is localised on a pair of O that were 4.25 Å apart. Its energy is taken from the orbital that it empties, in the distorted cell with that orbital filled, since r²SCAN would spread it out, and moves with the valence-band top from r²SCAN to HSE06.", "At a charge of −1, it has 4 O at 2.13 to 2.30 Å, where Si had 4 O at 1.62 Å, and lies 0.8 Å off the site, and 2 O atoms have moved 0.8 Å away from the defect's site. At a charge of +1, it has 4 O at 2.12 to 2.40 Å, where Si had 4 O at 1.62 Å, and lies 0.8 Å off the site, and one O atom has moved 1.3 Å away from the defect's site, and two O have formed a bond of 1.47 Å. At a charge of +3, with two unpaired electrons and 77% of the atoms' spin on four O, it has 5 O at 2.06 to 2.50 Å, where Si had 4 O at 1.62 Å (of which 1 O is now 2.53 Å away), and lies 1.2 Å off the site, and one O atom has moved 1.1 Å off its site, and two O have formed a bond of 1.34 Å. At a charge of 0 the defect has the localised hole. It is shared by two O, which close from 4.25 to 4.06 Å and hold 30% of its orbital each.", "At a charge of 0 the defect can capture an electron from the conduction-band bottom, which frees 4.27 eV. The atoms then move, by 2.3 amu^½ Å in mass-weighted distance, and give 1.00 eV to phonons, so the emission peaks at 3.26 eV. Of that relaxation, 0.33 eV is the correction for the cell's size, mostly for the ions' polarisation beyond it. The motion and its forces are only those within the cell. By the forces that set off that motion, the phonons' mean energy is 66 meV, and so the Huang–Rhys factor is 15. That makes the band 0.60 eV wide at half its height in the cold, and 0.65 eV at 300 K. The two states' parabolas cross 2.6 eV up, which is the classical barrier to capture without light. Any error in HSE06's gap passes into these energies. Stiff modes rule the phonons' mean energy, so the Huang–Rhys factor is a lower bound. The electron is taken from its band's edge, though by this method it first traps itself in this crystal, by 0.57 eV, which would lower the zero-phonon line by as much. In our tests of an earlier version of this method in GaN, emission peaks were 0.15 to 0.9 eV too low, or 4 to 26% of its gap.", "Where La has a partly filled d or f shell, its levels are less sure, since r²SCAN misplaces such a shell.", "By this method a hole also traps itself in the perfect crystal, by 0.32 eV, so no more than the rest of its depth binds it to the defect.", "These numbers aren't settled, and are only for information. Counted from the valence-band top, the runs put the level (+1/0) at 1.73 eV.", "O₂ is taken as no richer than at 1000 K and 1 bar, and all else is at 0 K.", "The supercell's shape and volume were held, and the strain around this La reaches its images, so the formation energies may be too high or too low.", "The size correction reaches 1.7 eV in the first supercell, so the energy at a charge of +3 is less sure. The level (+3/+1) lies inside r²SCAN's own valence band, and would leave the gap if it moved with that edge to HSE06's. The charge 0 is stable by only 0.23 eV, which is within this method's error, so it may not be stable at all. HSE06 often makes so wide a gap too narrow, by a few tenths of an eV or, in the widest, by over 2 eV, so levels may lie further from one edge or both than is given, and one just inside the true gap may be missed. The edges' error also passes into the formation energies of charged states, and of those with a shallow or localised carrier.", "The chemical potentials rest on energies at 0 K in r²SCAN, by our DFT code, of the elements, the host and any competing phases, each relaxed within its symmetry and searched for lower magnetic states in small cells. Those phases were picked from lists of known and predicted crystals by earlier calculations and learned potentials' estimates, so one may have been missed. Unmeasured cells that seem to be only the host with a little of the guest weren't counted."], "on HSE06": ["Our DFT code then relaxed the perfect cell and eight of the defect's structures in HSE06, on the same lattice. The perfect cell's atoms moved by up to 0.01 Å, which gained 0.01 eV, and the defect's structures were given the same moves beforehand. The valence-band top and the gap of 6.46 eV are HSE06's by our DFT code for the crystal's own cell, whose atoms were relaxed likewise, but on a k-mesh and with its symmetry kept. That widened the gap by 0.01 eV.", "At each structure's end our DFT code searched for a lower electronic state, with the net spin free. The atoms were held in that search, so it can miss a state that is lower only once they have moved. For the states that count it found none more than 0.03 eV lower.", "At a charge of +2 the defect was also relaxed from the structure and spin that it has in DD-RSH-CAM, which gave no clearly lower state that it holds tightly. At a charge of 0 the defect was also relaxed from the structure and spin that it has in DD-RSH-CAM, which gave the state that counts, whose gain on relaxing is from there.", "With r²SCAN, VASP also relaxed the states that are stable or nearly so in a larger supercell, of 252 atoms whose images lie 14.5 Å apart, and corrected them likewise. That changed their energies by −0.11 eV at +3, +0.10 eV at +2, +0.13 eV at +1, −0.03 eV at 0 and −0.07 eV at −1. HSE06 wasn't run in that cell, and its energies at those charges are given the same changes. A still larger cell might move a level by up to as much again, either way. Any other charge takes the change of the nearest one that was repeated without a trapped carrier. Where its own hole is spread and not trapped, that state takes the change of the one without it.", "As the Fermi level rises through the gap, the defect's charge goes from +3 to +2, then +1, then −1. (+3/+2) lies 0.63 eV above the valence-band top and 5.83 eV below the conduction-band bottom. (+2/+1) lies 0.68 eV above the valence-band top and 5.78 eV below the conduction-band bottom. (+1/−1) lies 2.07 eV above the valence-band top and 4.39 eV below the conduction-band bottom. It takes more than one electron at once, but there the charge 0 lies 0.03 eV higher, so near that a negative U isn't shown.", "Counting from the valence-band top, the study from r²SCAN's energies, in HSE06's gap of 6.45 eV on r²SCAN's structure, has (+3/+1) at 0.80 eV; (+1/0) unsettled at 1.73 eV; (0/−1) at 2.18 eV. That study's energy at a charge of 0 isn't plain r²SCAN's, whose self-interaction tends to spread a carrier. The trapped hole's energy is taken from its orbital, as calculated in the same structure without that carrier.", "At a charge of −1, it has 4 O at 2.13 to 2.29 Å, where Si had 4 O at 1.62 Å, and lies 0.8 Å off the site, and 2 O atoms have moved 0.8 Å away from the defect's site. At a charge of +1, it has 4 O at 2.12 to 2.43 Å, where Si had 4 O at 1.62 Å, and lies 0.7 Å off the site, and one O atom has moved 1.4 Å away from the defect's site, and two O have formed a bond of 1.41 Å. At a charge of +2, with one unpaired electron and 85% of the atoms' spin on two O, it has 4 O at 2.15 to 2.49 Å, where Si had 4 O at 1.62 Å, and lies 0.7 Å off the site, and one O atom has moved 1.3 Å away from the defect's site, and two O have formed a bond of 1.42 Å. At a charge of +3, with two unpaired electrons and 81% of the atoms' spin on four O, it has 5 O at 2.05 to 2.47 Å, where Si had 4 O at 1.62 Å (of which 1 O is now 2.52 Å away), and lies 1.2 Å off the site, and one O atom has moved 1.2 Å off its site, and two O have formed a bond of 1.30 Å.", "The defect's own relaxation in HSE06 gained 0.10 eV at +3, 0.40 eV at +2, 0.06 eV at +1, 0.04 eV at 0 and 0.03 eV at −1. With self-interaction taken out, the study in r²SCAN traps a hole 2.18 eV from the valence-band top, at a charge of 0. Methods can differ by half an eV or more on such a carrier, even on one structure.", "The following capture's numbers are only for information, and aren't settled, since one of its two states isn't counted as stable. At a charge of 0 the defect can capture an electron from the conduction-band bottom, which frees 4.42 eV. The atoms then move, by 7.1 amu^½ Å in mass-weighted distance, and give 1.61 eV to phonons, so the emission peaks at 2.81 eV. Of that relaxation, 0.29 eV is the correction for the cell's size, mostly for the ions' polarisation beyond it. The motion and its forces are only those within the cell. By the forces that set off that motion, the phonons' mean energy is 86 meV, and so the Huang–Rhys factor is 19. That makes the band 0.88 eV wide at half its height in the cold, and 0.91 eV at 300 K. The two states' parabolas cross 1.2 eV up, which is the classical barrier to capture without light. Any error in HSE06's gap passes into these energies. This capture is at the level (0/−1), 2.04 eV above the valence-band top and 4.42 eV below the conduction-band bottom. That isn't among the levels above, since the state at a charge of 0 misses being stable by 0.03 eV where it comes nearest. In that state, with one unpaired electron and 84% of the atoms' spin on two O, it has 4 O at 2.12 to 2.25 Å, where Si had 4 O at 1.62 Å, and lies 0.7 Å off the site, and one O atom has moved 1.0 Å away from the defect's site.", "Where La has a partly filled d or f shell, its levels are less sure, since its starting structures and spins come from semilocal functionals, and a hybrid too can misplace such a shell.", "The charge +2 is stable by only 0.03 eV, which is within this method's error, so it may not be stable at all. HSE06 often makes so wide a gap too narrow, by a few tenths of an eV or, in the widest, by over 2 eV, so levels may lie further from one edge or both than is given, and one just inside the true gap may be missed.", "The search can miss holes that are trapped on separate anions, and the hybrid was given a further start for them only where its notes say so, on one choice of atoms. So a state with several holes may lie lower than any here, by some tenths of an eV or more, which would move or add levels on the valence band's side."], "on DD-RSH-CAM": ["Our DFT code then relaxed the perfect cell and seven of the defect's structures in DD-RSH-CAM, on the same lattice. The perfect cell's atoms moved by up to 0.01 Å, which gained 0.12 eV, and the defect's structures were given the same moves beforehand. The valence-band top and the gap of 8.00 eV are DD-RSH-CAM's by our DFT code for the crystal's own cell, whose atoms were relaxed likewise, but on a k-mesh and with its symmetry kept. That narrowed the gap by 0.01 eV. DD-RSH-CAM's share of exact exchange falls from 100% at short range to 26% at long range, which is the inverse of the crystal's electronic permittivity, and is half way between at 0.3 Å. Where a band edge is made of d levels whose shell isn't full, DD-RSH-CAM's gap can be far too wide: by 1 to 3 eV in the monoxides from MnO to NiO (Liu et al., 2020, J. Phys.: Condens. Matter 32, 015502). In our tests it is 0.7 eV too wide in TiO₂, whose shell is empty, and in LiCoO₂, whose cobalt has no moment, it is 6.5 eV where HSE06 gives 4.2.", "At each structure's end our DFT code searched for a lower electronic state, with the net spin free. The atoms were held in that search, so it can miss a state that is lower only once they have moved. For the states that count it found none more than 0.03 eV lower.", "At a charge of +2 the defect was also relaxed from the structure and spin that it has in HSE06, which gave no clearly lower state that it holds tightly.", "With r²SCAN, VASP also relaxed the states that are stable or nearly so in a larger supercell, of 252 atoms whose images lie 14.5 Å apart, and corrected them likewise. That changed their energies by −0.11 eV at +3, +0.10 eV at +2, +0.13 eV at +1, −0.03 eV at 0 and −0.07 eV at −1. DD-RSH-CAM wasn't run in that cell, and its energies at those charges are given the same changes. A still larger cell might move a level by up to as much again, either way. Any other charge takes the change of the nearest one that was repeated without a trapped carrier. Where its own hole is spread and not trapped, that state takes the change of the one without it.", "As the Fermi level rises through the gap, the defect's charge goes from +3 to +2, then +1, then 0, then −1. (+3/+2) lies 1.34 eV above the valence-band top and 6.65 eV below the conduction-band bottom. (+2/+1) lies 1.89 eV above the valence-band top and 6.11 eV below the conduction-band bottom. (+1/0) lies 3.09 eV above the valence-band top and 4.91 eV below the conduction-band bottom. (0/−1) lies 3.16 eV above the valence-band top and 4.84 eV below the conduction-band bottom.", "Counting from the valence-band top, the study from r²SCAN's energies, in HSE06's gap of 6.4 eV, has (+3/+1) at 0.80 eV; (+1/0) unsettled at 1.73 eV; (0/−1) at 2.18 eV. That puts (+3/+1) 5.64 eV and (0/−1) 4.27 eV below HSE06's conduction-band bottom. That study's energy at a charge of 0 isn't plain r²SCAN's, whose self-interaction tends to spread a carrier. The trapped hole's energy is taken from its orbital, as calculated in the same structure without that carrier.", "At a charge of −1, it has 4 O at 2.13 to 2.27 Å, where Si had 4 O at 1.62 Å, and lies 0.7 Å off the site, and 2 O atoms have moved 0.8 Å away from the defect's site. At a charge of 0, with one unpaired electron and 87% of the atoms' spin on two O, it has 4 O at 2.12 to 2.24 Å, where Si had 4 O at 1.62 Å, and lies 0.6 Å off the site, and one O atom has moved 1.0 Å away from the defect's site. At a charge of +1, it has 4 O at 2.13 to 2.47 Å, where Si had 4 O at 1.62 Å, and lies 0.7 Å off the site, and one O atom has moved 1.4 Å away from the defect's site, and two O have formed a bond of 1.40 Å. At a charge of +2, with one unpaired electron and 88% of the atoms' spin on one O, it has 4 O at 2.09 to 2.49 Å, where Si had 4 O at 1.62 Å, and lies 0.9 Å off the site, and one O atom has moved 1.4 Å away from the defect's site, and two O have formed a bond of 1.40 Å. At a charge of +3, with two unpaired electrons and 82% of the atoms' spin on three O, it has 5 O at 2.05 to 2.47 Å, where Si had 4 O at 1.62 Å (of which 1 O is now 2.54 Å away), and lies 1.3 Å off the site, and one O atom has moved 1.3 Å off its site, and two O have formed a bond of 1.28 Å.", "The defect's own relaxation in DD-RSH-CAM gained 0.36 eV at +3, 0.89 eV at +2, 0.16 eV at +1, 0.48 eV at 0 and 0.13 eV at −1. With self-interaction taken out, the study in r²SCAN traps a hole 2.18 eV from the valence-band top, at a charge of 0. Methods can differ by half an eV or more on such a carrier, even on one structure.", "At a charge of 0 the defect can capture an electron from the conduction-band bottom, which frees 4.84 eV. The atoms then move, by 6.6 amu^½ Å in mass-weighted distance, and give 1.70 eV to phonons, so the emission peaks at 3.14 eV. Of that relaxation, 0.29 eV is the correction for the cell's size, mostly for the ions' polarisation beyond it. The motion and its forces are only those within the cell. By the forces that set off that motion, the phonons' mean energy is 92 meV. That makes the band 0.93 eV wide at half its height in the cold, and 0.96 eV at 300 K. The two states' parabolas cross 1.5 eV up, which is the classical barrier to capture without light. Any error in DD-RSH-CAM's gap passes into these energies. Stiff modes rule the phonons' mean energy, and far softer ones the atoms' motion, so that Huang–Rhys factor can't be trusted. This hybrid's light, as it's calculated here, wasn't checked against measurement.", "Where La has a partly filled d or f shell, its levels are less sure, since its starting structures and spins come from semilocal functionals, and a hybrid too can misplace such a shell.", "The charge 0 is stable by only 0.04 eV, which is within this method's error, so it may not be stable at all.", "The search didn't go past a charge of +3, at which two O are bonded to each other. Such a state can often take a further hole, so a higher charge may be stable.", "The search can miss holes that are trapped on separate anions, and the hybrid was given a further start for them only where its notes say so, on one choice of atoms. So a state with several holes may lie lower than any here, by some tenths of an eV or more, which would move or add levels on the valence band's side."]}, "run_times": ["HSE06 single point, with a search for lower states, in our DFT code, 2 runs (96 atoms): 355 to 385 s each on 8 vCPUs (AMD EPYC, Intel Xeon).", "HSE06 relaxation, with a search for lower states, in our DFT code, 9 runs (96 atoms): 219 to 5,510 s each on 8 vCPUs (AMD EPYC, Intel Xeon).", "HSE06 band edges of the host in our DFT code (12 atoms): 14 s on 16 vCPUs (AMD EPYC).", "HSE06 relaxation of the host's own cell in our DFT code (12 atoms): 37 s on 8 vCPUs (Intel Xeon).", "HSE06 band edges of the host in our DFT code (12 atoms): 145 s on 8 vCPUs (Intel Xeon).", "DD-RSH-CAM single point, with a search for lower states, in our DFT code, 2 runs (96 atoms): 370 to 680 s each on 8 vCPUs (AMD EPYC, Intel Xeon).", "DD-RSH-CAM relaxation, with a search for lower states, in our DFT code, 8 runs (96 atoms): 500 to 6,373 s each on 8 vCPUs (AMD EPYC, Intel Xeon).", "DD-RSH-CAM band edges of the host in our DFT code (12 atoms): 18 s on 16 vCPUs (AMD EPYC).", "DD-RSH-CAM relaxation of the host's own cell in our DFT code (12 atoms): 68 s on 8 vCPUs (AMD EPYC).", "DD-RSH-CAM band edges of the host in our DFT code (12 atoms): 216 s on 8 vCPUs (Intel Xeon).", "HSE06 single point of a reference in our DFT code, 2 runs (2 to 4 atoms): 11 to 67 s each on 8 vCPUs (AMD EPYC).", "r²SCAN single point, with a search for lower states, in our DFT code, 5 runs (96 atoms): 43 to 247 s each on 8 vCPUs (AMD EPYC, Intel Xeon).", "r²SCAN single point of a reference in our DFT code, 2 runs (2 to 4 atoms): 3 to 5 s each on 8 vCPUs (AMD EPYC)."]}